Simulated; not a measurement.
{"material": "amorphous Si₇₁Zr₂₀B₉ oxide", "family": "silicate glasses and oxynitrides", "design": {"base": "Si", "second": "B", "second_percent": 9, "third": "Zr", "third_percent": 20, "fourth": null, "fourth_percent": 0, "nitrogen": 0}, "nominal_atomic_percent": {"B": 3.05, "O": 66.16, "Si": 24.03, "Zr": 6.77}, "method": "One cell of this glass, which learned potentials quenched from the melt and DFT then relaxed. One cell's values scatter about the glass's. Springs kept the hot anions from pairing. So fast a quench leaves more disorder than a real glass has, and the composition may really crystallise or unmix. VASP then calculated the cells in r²SCAN+rVV10 at one k-point, without spin. A cell counts as relaxed if no force is over 0.15 eV/Å. A learned potential proposes how the ions follow a strain or a field, and directions in which it slides are pinned. That can leave one cell's modulus a fifth too high. The moduli are Voigt's averages, an upper bound. Neighbours are counted within 1.32 times the cation's usual distance to its three nearest anions, and their means are over the cations. The mean bond length averages each kind of bond's median. The formation energy is from the elements' crystals and molecules, whose runs had their own cutoff and k-meshes, with no correction. The electrons' responses are plain r²SCAN's. The spectrum is of independent electrons on a finer mesh, with the empty bands raised by HSE06's shift. Tauc's line is fitted where α is 30,000 to 200,000 per cm, and no gap is given where it ends well below the cells' lowest transitions. The index is at 633 nm, from ε∞ in a finite field, with that spectrum's dispersion.", "check_against_measurements": {"summary": "Against measurements on dense films and bulk glasses of oxides and oxynitrides, this method's mean error, and its root-mean-square error in a change, were: density 1% low and 5% (45 cases); Young's modulus 18% low and 21% (29 cases); index 1% high and 3% (34 cases); dielectric constant κ 3% low and 37% (76 cases); Tauc gap 13% low and 23% (31 cases, and 1 with no value). Over amorphous materials of all sorts, they were 1% high and 2% for 50 bond lengths, and 1% high and 13% for 53 coordination numbers. No formation energy or thermal conductivity was compared.", "properties": {"density": {"bar": "met", "least_change_taken_as_resolved": "12%"}, "Young's modulus": {"bar": "missed, with an error in a change of 21% (23% among films), against a bar of 11% and 64% for predicting no change", "least_change_taken_as_resolved": "26%"}, "refractive index": {"bar": "missed, with an error in a change of 4.1% among films, against a bar of 3.5% and 19% for predicting no change", "least_change_taken_as_resolved": "7%"}, "dielectric constant κ": {"bar": "missed, with an error in a change of 37% (45% among films), against a bar of 15% and 90% for predicting no change", "least_change_taken_as_resolved": "57%"}, "Tauc gap": {"bar": "missed, with an error in a change of 23%, against a bar of 9% and 39% for predicting no change", "least_change_taken_as_resolved": "26%"}, "mean bond length": {"bar": "missed, with an error in a change of 2.7% among films, against a bar of 2% and 22% for predicting no change", "least_change_taken_as_resolved": "4%"}, "mean coordination number": {"bar": "missed, with an error in a change of 13% (15% among films), against a bar of 10% and 69% for predicting no change", "least_change_taken_as_resolved": "17%"}}}, "atoms_in_the_cell": {"B": 4, "O": 68, "Si": 24, "Zr": 7}, "density_g_per_cm3": 2.785, "youngs_modulus_gpa": 63.462, "mean_coordination": 4.2, "mean_bond_length_angstrom": 1.71, "formation_energy_ev_per_atom": -3.025, "static_dielectric_constant": 5.941, "refractive_index": 1.6, "tauc_gap_ev": 5.766, "bulk_modulus_gpa": 36.97, "shear_modulus_gpa": 26.14, "electronic_dielectric_constant": 2.518, "hse06_gap_between_levels_at_gamma_ev": 5.404, "failures": [], "structure_from_the_learned_potential": {"cubic_cell_side_angstrom": 11.414, "positions_angstrom": {"B": [[1.305, 8.499, 1.406], [9.377, 8.768, 10.082], [11.352, 5.465, 10.252], [1.512, 1.95, 1.611]], "O": [[5.949, 10.138, 4.689], [5.415, 0.896, 0.586], [7.501, 1.824, 7.748], [6.907, 8.264, 7.02], [4.187, 2.614, 4.155], [3.878, 8.77, 3.958], [0.923, 0.974, 0.81], [7.99, 5.184, 2.189], [10.215, 10.765, 1.953], [9.372, 7.449, 10.447], [8.126, 5.127, 11.0], [11.172, 4.821, 0.024], [5.603, 4.131, 5.845], [9.676, 8.227, 2.002], [5.244, 1.885, 9.16], [10.697, 4.13, 4.58], [9.29, 9.142, 8.77], [6.578, 10.997, 8.788], [2.019, 11.34, 7.463], [3.907, 10.853, 9.033], [0.01, 10.165, 4.699], [6.747, 3.207, 0.83], [2.998, 6.441, 3.494], [3.804, 11.412, 3.861], [0.996, 8.139, 2.743], [2.036, 8.894, 8.994], [9.613, 8.809, 6.134], [2.502, 8.227, 0.862], [5.21, 9.813, 10.936], [8.285, 0.041, 6.005], [0.793, 5.575, 2.346], [3.307, 4.858, 6.63], [1.044, 11.021, 9.976], [2.708, 1.751, 2.196], [10.104, 1.785, 3.62], [7.491, 1.423, 10.414], [9.406, 6.592, 4.103], [9.32, 3.147, 1.014], [9.467, 9.723, 11.05], [1.102, 6.205, 10.085], [2.375, 4.73, 0.386], [11.182, 7.51, 7.877], [7.336, 7.415, 0.671], [0.754, 3.075, 1.758], [1.806, 1.332, 4.615], [8.699, 2.778, 5.659], [0.951, 5.166, 7.384], [0.415, 6.622, 4.676], [5.428, 6.099, 7.724], [1.994, 2.705, 7.632], [3.672, 6.682, 10.389], [0.349, 9.089, 0.655], [10.974, 1.762, 6.068], [3.095, 10.886, 0.331], [10.506, 5.294, 9.195], [2.88, 4.514, 9.175], [5.778, 7.116, 3.09], [0.007, 10.072, 7.625], [4.323, 1.822, 6.635], [8.271, 8.909, 3.959], [10.007, 5.695, 6.516], [6.448, 1.73, 5.222], [5.088, 10.134, 2.07], [7.902, 0.904, 1.53], [4.743, 6.658, 5.378], [2.613, 1.689, 10.294], [7.069, 7.023, 9.446], [5.109, 8.595, 8.815]], "Si": [[6.697, 1.261, 9.012], [7.936, 6.708, 10.764], [8.074, 4.176, 0.921], [1.952, 0.462, 11.019], [10.151, 2.645, 4.991], [5.121, 2.601, 5.499], [0.932, 4.557, 1.119], [11.008, 5.907, 7.77], [7.751, 1.563, 6.162], [1.418, 6.653, 3.352], [4.724, 10.122, 3.669], [6.883, 1.626, 0.506], [10.427, 5.675, 4.946], [2.568, 5.512, 10.382], [10.209, 9.445, 1.06], [2.246, 4.263, 7.685], [4.79, 5.419, 6.397], [3.144, 1.455, 3.747], [4.711, 10.885, 0.711], [5.313, 10.161, 9.276], [1.366, 10.298, 8.55], [4.395, 7.228, 3.917], [10.334, 8.837, 7.572], [6.176, 7.45, 8.188]], "Zr": [[0.721, 0.237, 5.813], [7.745, 7.104, 2.586], [3.437, 1.447, 8.378], [10.291, 8.664, 4.048], [9.8, 1.363, 1.78], [3.297, 8.58, 10.467], [7.563, 9.625, 5.695]]}}, "structure_relaxed_by_dft": {"cubic_cell_side_angstrom": 11.337, "positions_angstrom": {"B": [[1.293, 8.432, 1.384], [9.289, 8.775, 9.993], [11.259, 5.411, 10.162], [1.504, 1.915, 1.607]], "O": [[5.816, 10.074, 4.777], [5.422, 0.879, 0.57], [7.467, 1.845, 7.665], [6.888, 8.122, 6.959], [4.167, 2.627, 4.091], [3.776, 8.71, 3.953], [0.854, 0.923, 0.837], [7.988, 5.13, 2.254], [10.164, 10.49, 2.145], [9.304, 7.456, 10.374], [8.168, 5.061, 10.982], [11.084, 4.758, 0.008], [5.594, 4.118, 5.789], [9.585, 8.065, 1.909], [5.232, 1.888, 9.12], [10.572, 4.157, 4.466], [9.206, 9.14, 8.677], [6.575, 10.929, 8.741], [2.069, 11.264, 7.43], [3.909, 10.782, 9.028], [0.051, 10.26, 4.7], [6.763, 3.151, 0.892], [2.985, 6.377, 3.393], [3.655, 0.001, 3.966], [0.971, 8.121, 2.735], [2.059, 8.793, 8.902], [9.564, 8.81, 6.029], [2.492, 8.134, 0.852], [5.214, 9.73, 10.912], [8.249, 0.036, 5.95], [0.752, 5.585, 2.285], [3.248, 4.746, 6.521], [1.035, 10.901, 9.914], [2.712, 1.672, 2.14], [10.111, 1.724, 3.591], [7.508, 1.447, 10.334], [9.4, 6.691, 4.052], [9.323, 3.071, 1.096], [9.384, 9.737, 10.978], [1.109, 6.12, 9.981], [2.37, 4.653, 0.367], [11.088, 7.484, 7.804], [7.257, 7.327, 0.664], [0.781, 3.048, 1.768], [1.724, 1.524, 4.554], [8.574, 2.772, 5.493], [0.901, 5.107, 7.318], [0.496, 6.525, 4.688], [5.308, 6.032, 7.697], [1.893, 2.61, 7.55], [3.681, 6.579, 10.287], [0.336, 8.997, 0.601], [10.857, 1.874, 6.08], [3.071, 10.791, 0.358], [10.383, 5.289, 9.123], [2.857, 4.399, 9.065], [5.736, 7.109, 3.081], [0.023, 10.035, 7.57], [4.263, 1.869, 6.608], [8.169, 8.956, 3.865], [9.894, 5.677, 6.442], [6.358, 1.661, 5.169], [5.025, 10.132, 2.146], [7.934, 0.795, 1.488], [4.65, 6.622, 5.349], [2.555, 1.676, 10.27], [7.042, 6.868, 9.37], [5.123, 8.526, 8.781]], "Si": [[6.691, 1.274, 8.946], [7.913, 6.63, 10.703], [8.085, 4.128, 0.991], [1.916, 0.419, 10.972], [10.066, 2.675, 4.915], [5.08, 2.601, 5.448], [0.924, 4.524, 1.106], [10.895, 5.881, 7.693], [7.688, 1.55, 6.08], [1.402, 6.618, 3.327], [4.611, 10.076, 3.73], [6.902, 1.583, 0.512], [10.366, 5.709, 4.881], [2.571, 5.41, 10.274], [10.12, 9.309, 1.031], [2.177, 4.174, 7.581], [4.717, 5.368, 6.342], [3.089, 1.49, 3.726], [4.687, 10.812, 0.744], [5.321, 10.09, 9.254], [1.389, 10.202, 8.48], [4.34, 7.184, 3.878], [10.259, 8.82, 7.48], [6.138, 7.342, 8.14]], "Zr": [[0.744, 0.389, 5.826], [7.714, 7.067, 2.586], [3.414, 1.454, 8.366], [10.203, 8.851, 3.91], [9.831, 1.275, 1.754], [3.311, 8.473, 10.387], [7.491, 9.547, 5.658]]}}, "run_times": ["melt and quench on the learned potential PET-MAD-S 1.6 (with VASP's single points, to correct its pressure), 6 runs (98 to 103 atoms): 6,332 to 8,855 s each on 4 vCPUs (AMD EPYC).", "r²SCAN+rVV10 relaxation in VASP, 6 runs (98 to 103 atoms): 296 to 762 s each on 16 vCPUs (AMD EPYC, Intel Xeon).", "r²SCAN response to a field in VASP, 4 runs (98 to 103 atoms): 759 to 3,387 s each on 16 vCPUs (AMD EPYC, Intel Xeon).", "r²SCAN+rVV10 force constants in VASP, 4 runs (98 to 103 atoms): 474 to 570 s each on 16 vCPUs (AMD EPYC, Intel Xeon).", "r²SCAN+rVV10 elastic constants in VASP, 6 runs (98 to 103 atoms): 629 to 1,182 s each on 16 vCPUs (AMD EPYC, Intel Xeon).", "HSE06 levels in VASP, 4 runs (98 to 103 atoms): 159 to 238 s each on 16 vCPUs (AMD EPYC, Intel Xeon).", "r²SCAN optical spectrum in VASP, 4 runs (98 to 103 atoms): 385 to 1,317 s each on 16 vCPUs (AMD EPYC, Intel Xeon)."]}